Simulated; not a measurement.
{"formula": "Cu2ZnGe0.75Sn0.25S4", "space_group": "I-42m", "property": "random alloy", "of": {"alloy": "Cu2ZnGe1-xSnxS4", "x": 0.25}, "method": {"name": "r²SCAN on a special quasirandom cell of 128 atoms, at 0 K and without the entropy of mixing; the gap is HSE06's without spin–orbit coupling, self-consistent on one k-point, plus what a dense mesh adds in the end members, and with degenerate band edges averaged", "program": "The DFT code, and icet 4.0 for the arrangement", "known_error": "In our tests on 80 compounds of Cu or Ag, HSE06 missed the measured gap by 0.35 eV on average, and was usually too narrow."}, "notes": ["In our tests two codes' mixing energies differed by up to 1.3 meV per atom, which here would be 0.06 eV in the interaction parameter.", "The cell holds only 4 Sn atoms, so it is a rough stand-in for a random alloy, above all for the bowing.", "The distances are means over each shared site's 4 nearest atoms.", "The formation energy is relative to fcc Cu, hcp Zn, diamond Ge, grey Sn and orthorhombic S₈.", "Coordinates of k are in the reciprocal axes of the conventional cell."], "values": {"band_gap_eV": 1.5, "band_gap_with_spin_orbit_eV": null, "gap_type": "direct", "valence_top_at": "Γ", "conduction_bottom_at": "Γ", "gaps_to_the_conduction_edge_at_other_points_eV": {"zone-boundary point k = (0.5, 0.5, 0)": 1.77}, "bowing_at_this_x_eV": 0.11, "end_members_gaps_in_this_structure_eV": {"Cu2ZnGeS4": 1.64, "Cu2ZnSnS4": 1.16}, "mixing_energy_meV_per_atom": 2.3, "interaction_parameter_eV_per_shared_site": 0.099, "formation_energy_eV_per_atom": -0.561, "density_g_per_cm3": 4.46, "volume_Å3_per_atom": 18.84, "volume_above_vegards_law_percent": 0.0, "mean_nearest_neighbour_distances_Å": {"Ge–S": 2.26, "Sn–S": 2.42}}, "structure": {"cell": {"a": 5.31, "c": 10.689}, "sites": [["Cu", "4d", 0, 0.5, 0.25], ["Zn", "2a", 0, 0, 0], [{"Ge": 0.75, "Sn": 0.25}, "2b", 0, 0, 0.5], ["S", "8i", 0.2461, 0.2461, 0.3716]], "relaxed_in": "r²SCAN", "starting_structure": "one between the relaxed Cu2ZnGeS4 and Cu2ZnSnS4, both begun in the structure of Cu2ZnGeS4, which is a calculated one from the Materials Project"}, "ground_state": {"method": "r²SCAN", "program": "dft", "energy_above_hull_meV_per_atom": 9}, "notes_on_the_results": {"notes": ["The gap with spin–orbit coupling has no value, since an end member's gap in r²SCAN is too narrow for the coupling's change to be told. Taken as it stands, the coupling's change of −0.02 eV would give 1.48 eV.", "Among measured and predicted phases the hull is of Cu5Ge2S7 (C2), ZnS (F-43m), Cu3GeS4 (I-42m) and SnS (Pnma), and lies 7 meV per atom below the end members in this structure, from which the mixing energy is taken.", "The structure is the supercell's average, in Cu2ZnGeS4's symmetry, and the atoms lie up to 0.13 Å from its sites. A learned potential took the relaxation's first steps, and DFT finished it."]}, "run_times": {"this_property": ["r²SCAN single point, 10 runs (8 atoms): from 7 s (245 k-points) to 20 s (75 k-points, spin-polarised) on 4 vCPUs, summing to 1.9 min.", "r²SCAN relaxation, 2 runs (8 atoms, 147 k-points, 4 steps): 9 to 15 s each on 4 vCPUs.", "r²SCAN relaxation (128 atoms, 2×2×2 k-mesh, 4 steps): 2.4 min on 16 vCPUs (AMD EPYC).", "r²SCAN single point with band energies, 7 runs (8 atoms): from 4 s (147 k-points, bands at 3 k-points) to 20 s (147 k-points, bands at 90 k-points) on 4 vCPUs, summing to 77 s.", "r²SCAN single point with band energies (128 atoms, 1 k-point, bands at 2 k-points): 40 s on 16 vCPUs (AMD EPYC).", "The learned potential PET-MAD, first guess at the structure, which DFT may not use (8 atoms): 11 s on 4 vCPUs (Intel Xeon).", "The learned potential PET-MAD, relaxations of the shaken end members, with the choice of their supercell (128 atoms): 43 s on 4 vCPUs (Intel Xeon).", "HSE06 single point with band energies, 4 runs (8 atoms, bands at 2 k-points): from 21 s (16 k-points) to 39 s (5×5×5 k-mesh) on 16 vCPUs (AMD EPYC), summing to 2.0 min.", "icet and the learned potential PET-MAD, search for a special quasirandom structure, and its relaxation to start DFT from (128 atoms): 54 s on 4 vCPUs (AMD EPYC).", "r²SCAN+SOC single point with band energies, 2 runs (8 atoms, 16 k-points, bands at 2 k-points): 19 to 20 s each on 4 vCPUs (AMD EPYC).", "HSE06 single point with unfolded bands (128 atoms, 1 k-point, bands at 2 k-points): 38 min on 32 vCPUs (AMD EPYC).", "Together these used 22 vCPU-hours.", "Its runs, timed or not, include those on its pure end members."]}}